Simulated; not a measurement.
{"subject": "Diffusion of one Bi adatom at a B step (with a triangular microfacet) of Zn(0001)", "series": ["Adatoms at a B step (with a triangular microfacet) of Zn(0001), in which the adatom changes", "Bi adatoms at a B step (with a triangular microfacet) of metals' close-packed faces, in which the substrate's metal changes"], "substrate": "The cell has Zn₁₀₈ and one adatom, in 7.78 × 18.63 Å at 90°, and is 25.9 Å high. It was cut from the hcp crystal (a = 2.594 Å in r²SCAN+rVV10, and r²SCAN+rVV10's c/a of 1.881), with close-packed rows along x, and its lowest 54 atoms are held. The slab is the vicinal (1 0 -1 8) face, whose straight steps have no kinks and lie only four or five rows apart. The clean slab was relaxed in each semilocal method, also from one random shake, which found nothing lower by over 0.02 eV. No other reconstruction was tried, whatever the real face does.", "method": {"r²SCAN+rVV10": "Plane-wave PAW in the DFT code, with a cutoff of 450 eV (the middle of a smooth one), 4 × 2 k-points shifted off Γ, Gaussian smearing of 0.15 eV extrapolated to zero, and a dipole correction. Spin is collinear, with a free moment. Each site and saddle is converged to 0.03 eV/Å on DFT's own forces, and each saddle's DFT curvature along its path is negative or nearly zero, unless a doubt says otherwise. Forces had an SCF tolerance of 1e-6 eV an atom, which is looser than the default. Each energy had the default, and the program's search for lower electronic states.", "PBEsol": "Converged in the same way at its own lattice constant (+0.1%), with a cutoff of 420 eV. Its points began at r²SCAN+rVV10's, and it had no search of its own for other sites or paths.", "RPBE": "Converged in the same way at its own lattice constant (+3.2%), with a cutoff of 420 eV. Its points began at r²SCAN+rVV10's, and it had no search of its own for other sites or paths.", "search": "The learned potential PET-MAD-S v1.6.0 and then PET-OMAD-S v1.0.0, corrected to this case's 49 r²SCAN+rVV10 points, proposed the structures. From 18 unlike places it found 4 sites and traced 4 paths between sites. Exchange with the surface's atoms isn't covered. Every energy here is DFT's, but which sites a saddle joins, and the stability of each point in other directions, rest on that corrected potential.", "left_out": "The energies have no zero-point or thermal part, and no spin–orbit coupling. The cell is neutral, and the surface has no defects but those named."}, "known_errors": ["Against 5 measured barriers along steps, r²SCAN+rVV10's median error is 35% (0.27 eV), and against 10 measured Ehrlich–Schwoebel barriers it is 0.15 eV (120% of their mean size), with 0.68 eV the worst. PBEsol's are 39% and 136%, and RPBE's 30% and 98%. Always guessing the median measured value would err by 18% and 0.05 eV (44%), so both miss our marks. It was noticed afterwards that one measured descent probably counts from a trap at the step's brink. Counted so, r²SCAN+rVV10's median error falls to 0.10 eV (85%), which still misses. Real steps have kinks, at which descent can be easier. On flat faces, mostly of metals, r²SCAN+rVV10's barriers have a median error of 26% against 87 measurements, which misses our mark of 20%.", "Against 26 measured adsorption energies of metal atoms, nearly all on metals, r²SCAN+rVV10's median error is 26% (0.53 eV; always guessing the measured median gives 15%), and it binds too strongly in 21. That misses our mark of 10%.", "A harder search from other starts, begun on another potential, was made for 7 random cases of this sort (1 slower one had not ended, and may do worse). It changed none of 27 barriers by over 0.03 eV, and 1 more had a value in only one of the searches. Rearranged structures are only met by chance, and it met one over 0.1 eV below the usual search's lowest in none of those cases.", "In 4 random cases at steps, one more layer with a finer k-mesh and more vacuum changed barriers by a mean of 0.02 eV (4% of their mean size) and at most 0.05 eV, and adsorption energies by a mean of 0.01 eV (1% or less of their mean size) and at most 0.01 eV. It changed one case's Ehrlich–Schwoebel barriers by more, from +0.09 to -0.06 eV by a hop, and from -0.07 to -0.16 by exchange. Wider terraces weren't tried. "], "meanings": "An adsorption energy is from the clean slab and the free atom, and is negative where the atom binds. The terrace's hop runs along the step, between the first and second rows behind the edge's own. A barrier for descending counts from the lowest site at the brink, or from the terrace's if the brink has none. An Ehrlich–Schwoebel barrier is the descent's saddle less that of the terrace's hop. In an exchange the adatom takes the place of an atom of the edge, and pushes it out to the step's foot. Exchange on the terrace and along the foot isn't covered, though on some (100) faces it is the terrace's easier move.", "doubts": ["Some of these results are doubtful; see the notes after them."], "energies_eV": {"barrier for hopping on the terrace": {"r²SCAN+rVV10": 0.059, "PBEsol": 0.052, "RPBE": 0.055}, "barrier for hopping along the step's foot": {"r²SCAN+rVV10": 0.322, "PBEsol": 0.324, "RPBE": 0.336}, "barrier for descending by a hop": {"r²SCAN+rVV10": 0.712, "PBEsol": 0.763, "RPBE": 0.57}, "Ehrlich–Schwoebel barrier, by a hop": {"r²SCAN+rVV10": -0.111, "PBEsol": 0.02, "RPBE": -0.049}, "energy at the step's foot, from the terrace": {"r²SCAN+rVV10": -0.81, "PBEsol": -0.762, "RPBE": -0.599}, "adsorption energy at the step's foot": {"r²SCAN+rVV10": -2.76, "PBEsol": -3.072, "RPBE": -2.173}, "adsorption energy in the rearranged structure": {"r²SCAN+rVV10": -2.798}}, "agreement_between_methods": ["The barrier for hopping along the step's foot spans 0.014 eV among these 3 methods, or 4% of their mean size.", "The adsorption energy at the step's foot spans 0.899 eV among these 3 methods, or 34% of their mean size."], "rates_per_second": {"about": "At 25, 100, 250 and 400 °C, for crossing one copy of that saddle from the site that its barrier counts from, by transition-state theory with no tunnelling or recrossing. Every method takes r²SCAN+rVV10's prefactors, which treat the adatom alone, on a held slab, as a quantum harmonic oscillator. The prefactors haven't been checked against measurements, and an error of 0.1 eV in a barrier changes a rate 49-fold at 25 °C and 5.6-fold at 400 °C.", "hopping on the terrace": {"prefactor": "1.3e12, 1.3e12, 1.3e12, 1.3e12 (from vibrations of 1.2, 1.8 and 3.2 THz at the site, and 1.7 and 3.2 THz across the saddle)", "note": "The barrier is under 3 kT from 25 °C in r²SCAN+rVV10, PBEsol and RPBE. The motion is then no longer by separate hops, and the rate is only a scale.", "r²SCAN+rVV10": "1.3e11, 2.1e11, 3.5e11, 4.6e11", "PBEsol": "1.7e11, 2.6e11, 4.1e11, 5.2e11", "RPBE": "1.5e11, 2.3e11, 3.8e11, 5.0e11", "fastest_over_slowest": "1.3, 1.2, 1.2, 1.1"}, "hopping along the step's foot": {"prefactor": "1.3e12, 1.3e12, 1.3e12, 1.3e12 (from vibrations of 1.6, 1.9 and 2.8 THz at the site, and 2.1 and 3.0 THz across the saddle)", "r²SCAN+rVV10": "4.8e6, 5.9e7, 1.0e9, 5.1e9", "PBEsol": "4.4e6, 5.6e7, 1.0e9, 5.0e9", "RPBE": "2.8e6, 3.8e7, 7.7e8, 4.0e9", "fastest_over_slowest": "1.7, 1.5, 1.4, 1.3"}, "descending by a hop": {"prefactor": "1.8e12, 1.8e12, 1.8e12, 1.8e12 (from vibrations of 1.5, 2.2 and 3.1 THz at the site, and 1.8 and 3.0 THz across the saddle)", "r²SCAN+rVV10": "1.7e0, 4.4e2, 2.5e5, 8.4e6", "PBEsol": "2.3e-1, 9.0e1, 8.1e4, 3.5e6", "RPBE": "4.2e2, 3.6e4, 5.8e6, 9.8e7", "fastest_over_slowest": "1.8e3, 4.0e2, 72, 28"}}, "sites_and_saddles_in_r²SCAN+rVV10": {"terrace site": {"nearest_neighbours_A": "1 Zn at 2.68, 1 Zn at 2.69, 2 Zn at 2.90", "distance_beyond_the_edge's_row_A": -3.24, "height_over_the_edge's_row_A": 2.15, "most_displaced_atom_of_the_slab": "Zn, by 0.35 Å", "adatom's_Bader_charge_e": -0.1, "adatom's_Hirshfeld_moment_muB": 0.0, "change_in_the_work_function_eV": -0.06, "atoms_around_the_adatom_A": "Bi 0.00 0.00 0.00; Zn 0.80 1.81 -1.81; Zn -0.72 -0.71 -2.50; Zn 1.95 -0.65 -2.04; Zn -1.88 1.55 -1.58; Zn 0.65 -2.81 -2.82; Zn -3.28 -0.61 -2.28; Zn 3.34 1.60 -1.74; Zn -0.60 3.90 -1.17"}, "saddle on the terrace": {"energy_over_the_terrace_site_eV": 0.059, "nearest_neighbours_A": "1 Zn at 2.65, 2 Zn at 2.74", "distance_beyond_the_edge's_row_A": -3.22, "height_over_the_edge's_row_A": 2.15, "most_displaced_atom_of_the_slab": "Zn, by 0.41 Å", "adatom's_Bader_charge_e": -0.09, "adatom's_Hirshfeld_moment_muB": 0.0, "change_in_the_work_function_eV": -0.07, "adatom's_rough_share_of_the_motion_along_the_path": 0.58, "atoms_around_the_adatom_A": "Bi 0.00 0.00 0.00; Zn 0.00 1.82 -1.93; Zn -1.36 -0.72 -2.27; Zn 1.36 -0.73 -2.27; Zn -2.58 1.52 -1.63; Zn 2.58 1.52 -1.63; Zn 0.00 -2.84 -2.84"}, "site at the brink": {"energy_over_the_terrace_site_eV": -0.764, "nearest_neighbours_A": "1 Zn at 2.63, 2 Zn at 2.84, 2 Zn at 3.04", "distance_beyond_the_edge's_row_A": -0.36, "height_over_the_edge's_row_A": 1.73, "most_displaced_atom_of_the_slab": "Zn, by 1.26 Å, with its neighbours 2 Zn at 2.51, 1 Zn at 2.59, 1 Bi at 2.63 Å", "adatom's_Bader_charge_e": -0.14, "adatom's_Hirshfeld_moment_muB": 0.0, "change_in_the_work_function_eV": -0.12, "atoms_around_the_adatom_A": "Bi 0.00 0.00 0.00; Zn 0.00 2.06 -1.64; Zn 1.31 -1.46 -2.04; Zn -1.32 -1.47 -2.04; Zn 2.54 0.74 -1.50; Zn -2.54 0.74 -1.50; Zn 0.00 0.00 -4.12"}, "saddle of the descent by a hop": {"energy_over_the_terrace_site_eV": -0.052, "nearest_neighbours_A": "1 Zn at 2.61, 1 Zn at 2.62", "distance_beyond_the_edge's_row_A": 1.05, "height_over_the_edge's_row_A": 1.94, "most_displaced_atom_of_the_slab": "Zn, by 0.14 Å", "adatom's_Bader_charge_e": -0.08, "adatom's_Hirshfeld_moment_muB": 0.67, "cell's_moment_muB": 0.7, "change_in_the_work_function_eV": 0.07, "adatom's_rough_share_of_the_motion_along_the_path": 0.75, "atoms_around_the_adatom_A": "Bi 0.00 0.00 0.00; Zn -1.38 -0.47 -2.17; Zn 1.43 -0.47 -2.14; Zn 0.02 -2.68 -2.59; Zn 0.02 0.87 -4.11; Zn -3.87 -0.53 -2.24"}, "site at the step's foot": {"energy_over_the_terrace_site_eV": -0.81, "nearest_neighbours_A": "2 Zn at 2.73, 2 Zn at 2.92, 1 Zn at 3.09", "distance_beyond_the_edge's_row_A": 2.32, "height_over_the_edge's_row_A": 0.37, "most_displaced_atom_of_the_slab": "Zn, by 0.20 Å", "adatom's_Bader_charge_e": -0.12, "adatom's_Hirshfeld_moment_muB": 0.0, "change_in_the_work_function_eV": -0.05, "atoms_around_the_adatom_A": "Bi 0.00 0.00 0.00; Zn 1.36 -2.17 -0.95; Zn -1.36 -2.17 -0.95; Zn -1.33 1.37 -2.21; Zn 1.33 1.37 -2.21; Zn 0.00 -0.78 -2.99; Zn 0.00 3.54 -1.82; Zn 2.61 -0.77 -2.93; Zn -2.61 -0.77 -2.93"}, "saddle along the step's foot": {"energy_over_the_terrace_site_eV": -0.488, "nearest_neighbours_A": "1 Zn at 2.57, 1 Zn at 2.78", "distance_beyond_the_edge's_row_A": 2.23, "height_over_the_edge's_row_A": 0.34, "most_displaced_atom_of_the_slab": "Zn, by 0.39 Å", "adatom's_Bader_charge_e": -0.07, "adatom's_Hirshfeld_moment_muB": 0.0, "change_in_the_work_function_eV": -0.09, "adatom's_rough_share_of_the_motion_along_the_path": 0.89, "atoms_around_the_adatom_A": "Bi 0.00 0.00 0.00; Zn 0.00 -2.44 -0.81; Zn 0.00 1.54 -2.32; Zn 1.31 -0.69 -2.80; Zn -1.31 -0.69 -2.80; Zn 2.59 -2.08 -0.84; Zn -2.59 -2.08 -0.84; Zn 2.61 1.52 -2.32; Zn -2.61 1.51 -2.31"}, "rearranged structure": {"energy_over_the_terrace_site_eV": -0.847, "nearest_neighbours_A": "2 Zn at 2.74, 2 Zn at 2.77", "distance_beyond_the_edge's_row_A": 1.92, "height_over_the_edge's_row_A": 1.52, "most_displaced_atom_of_the_slab": "Zn, by 1.52 Å, with its neighbours 1 Zn at 2.54, 1 Zn at 2.56, 1 Zn at 2.58, 1 Zn at 2.63, 1 Zn at 2.64, 1 Zn at 2.68, 1 Zn at 2.71, 1 Bi at 2.77 Å", "adatom's_Bader_charge_e": -0.17, "adatom's_Hirshfeld_moment_muB": 0.0, "change_in_the_work_function_eV": 0.01, "atoms_around_the_adatom_A": "Bi 0.00 0.00 0.00; Zn -1.36 -1.55 -1.80; Zn 1.36 -1.55 -1.80; Zn 1.34 1.14 -2.14; Zn -1.34 1.14 -2.14; Zn 0.00 0.00 -4.10"}}, "clean_surface": {"work_function_eV": {"r²SCAN+rVV10": 4.28, "PBEsol": 4.26, "RPBE": 3.95}}, "free_atom": {"moment_muB": {"r²SCAN+rVV10": 3.0, "PBEsol": 3.0, "RPBE": 3.0}}, "notes_on_the_results": {"doubts": ["The search met a structure in which the atom has gone beneath the surface, or displaced or reacted with its atoms, and which is 0.04 eV lower in r²SCAN+rVV10. So any barriers are those of a metastable adatom, and the barrier to that structure, which wasn't calculated, may be lower.", "At the rearranged structure an atom far from the adatom has moved by 0.9 Å, so its energy probably depends on the cell's size."]}, "run_times": ["r²SCAN+rVV10 relaxation of a bulk metal in the DFT code (2 atoms): 10 s on 8 vCPUs (AMD EPYC).", "r²SCAN+rVV10 relaxation of a clean slab (108 atoms): 412 s on 16 vCPUs (AMD EPYC).", "search for sites and paths on the learned potential PET-MAD-S v1.6.0 (109 atoms): 255 s on 8 vCPUs (Intel Xeon).", "r²SCAN+rVV10 single points that steer the search in the DFT code, 5 runs (109 atoms): 10 to 19 s each on one H100.", "search for sites and paths on the learned potential PET-OMAD-S v1.0.0, corrected to the DFT points so far, 4 runs (109 atoms): 140 to 517 s each on 8 vCPUs (AMD EPYC, Intel Xeon).", "r²SCAN+rVV10 points that settle a minimum, and its search for lower states, in the DFT code, 4 runs (109 atoms): 28 to 43 s each on one H100.", "r²SCAN+rVV10 points that settle a saddle, and its search for lower states, in the DFT code, 5 runs (109 atoms): 36 to 143 s each on one H100.", "r²SCAN+rVV10 single point of a clean slab, with the search for lower states, in the DFT code (108 atoms): 334 s on 16 vCPUs (AMD EPYC).", "r²SCAN+rVV10 states of a free atom in the DFT code (1 atoms): 44 s on 8 vCPUs (AMD EPYC).", "r²SCAN+rVV10 single points for the adatom's vibrations in the DFT code, 6 runs (109 atoms): 25 to 44 s each on one H100.", "PBEsol relaxation of a bulk metal in the DFT code (2 atoms): 8 s on 8 vCPUs (AMD EPYC).", "PBEsol relaxation of a clean slab, 2 runs (108 atoms): 30 to 215 s each on 16 vCPUs (AMD EPYC).", "PBEsol single point of a clean slab, with the search for lower states, in the DFT code (108 atoms): 244 s on 16 vCPUs (AMD EPYC).", "PBEsol states of a free atom in the DFT code (1 atoms): 13 s on 8 vCPUs (AMD EPYC).", "PBEsol points that settle a minimum, and its search for lower states, in the DFT code, 3 runs (109 atoms): 26 to 31 s each on one H100.", "PBEsol points that settle a saddle, and its search for lower states, in the DFT code, 4 runs (109 atoms): 34 to 62 s each on one H100.", "RPBE relaxation of a bulk metal in the DFT code (2 atoms): 8 s on 8 vCPUs (AMD EPYC).", "RPBE relaxation of a clean slab, 2 runs (108 atoms): 67 to 287 s each on 16 vCPUs (AMD EPYC).", "RPBE single point of a clean slab, with the search for lower states, in the DFT code (108 atoms): 259 s on 16 vCPUs (AMD EPYC).", "RPBE states of a free atom in the DFT code (1 atoms): 14 s on 8 vCPUs (AMD EPYC).", "RPBE points that settle a minimum, and its search for lower states, in the DFT code, 3 runs (109 atoms): 44 to 76 s each on one H100.", "RPBE points that settle a saddle, and its search for lower states, in the DFT code, 4 runs (109 atoms): 48 to 205 s each on one H100."]}